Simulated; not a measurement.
{"formula": "K2CrBr6", "space_group": "Fm-3m", "property": "band gap", "method": {"name": "HSE06, without phonons or spin–orbit coupling", "program": "dft", "known_error": "In our tests HSE06 left no gap in two magnets that are measured to have one of about 1 eV or more."}, "notes": ["The calculation keeps the crystal's symmetry, so it could miss a gap that needs orbitals or charges to order, or atoms to pair.", "The remaining notes are on the crystal's structure and ground state.", "r²SCAN+U+rVV10 can choose the wrong magnetic order, or give one to a crystal that really has none."], "caution": "The crystal's structure or ground state is in some doubt; see the notes after the results.", "values": {"band_gap_eV": 0.0, "sizes_of_the_largest_moments_within_atomic_spheres_μB": {"Cr": 2.88}}, "structure": {"cell": {"a": 10.16}, "sites": [["K", "8c", 0.25, 0.25, 0.25], ["Cr", "4a", 0, 0, 0], ["Br", "24e", 0.2452, 0, 0]], "relaxed_in": "r²SCAN+U+rVV10 (U = 1 eV on Cr)", "starting_structure": "a calculated one from the Alexandria database"}, "ground_state": {"method": "r²SCAN+U+rVV10", "program": "dft", "energy_above_hull_meV_per_atom": 57, "band_gap_eV": 0.0, "magnetic_order": "antiferromagnetic", "kind_of_order_is_decided_in_this_method": false}, "notes_on_the_results": {"notes": ["The remaining notes are on the crystal's structure and ground state.", "The magnetic order is undecided, since the lowest states are too close to rank with confidence.", "The crystal comes out as a metal with its U, which suits insulators: a U favours moments, and an order of charges or orbitals that would open a gap can be missed."]}, "run_times": {"this_property": ["HSE06 single point with band energies, 2 runs (18 atoms, 32 k-points, bands at 3 k-points, spin-polarised): 27 to 44 s each on 32 vCPUs.", "PBEsol+U single point, 6 runs (18 atoms, 4 k-points, spin-polarised): 9 to 11 s each on 4 vCPUs (Intel Xeon), summing to 61 s.", "PBEsol+U search for the lowest filling of the orbitals (18 atoms, 4 k-points, spin-polarised, light settings): 8 s on 4 vCPUs (Intel Xeon).", "Together these used 42 vCPU-minutes."]}}